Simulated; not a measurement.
{"formula": "TiVMn2", "space_group": "P4/mmm", "property": "orbital make-up of the electronic states", "method": {"name": "r²SCAN, with Löwdin's projections of the states", "program": "our DFT code", "known_error": "In our tests on 61 crystals, our DFT code and VASP agreed within 0.05 eV on a centre and 1 point on a share nine times in ten, but another choice of orbitals often changes a share by 10 to 60% of itself, and typically moves a centre by 0.1 eV, or by 0.3 for an early metal's d and 0.7 for a metal's p."}, "notes": ["Our DFT code projects the states on free atoms' orbitals, made orthogonal by Löwdin's method, and our own script averages over energy, so counts and shares are approximate.", "A shell's centre is the mean energy of the middle 80% of its filled states, over all its element's atoms, and its marks are the means around their 10% and 90% points. Its count includes its share of the bonds, so a formally empty shell has one too.", "Energies are from the Fermi level, and states are counted down to −12 eV, or −17 for Ti 3d and V 3d. A shell may have gaps between its marks, so its centre is a mean and needn't be a level. Weight in a distant band can pull a mark far out, and the centre too.", "Densities of states are of both spins, and are converged to about 5%, except beside narrow peaks and in dips. Those at the Fermi level are averaged over about 0.1 eV, so beside a steep edge they take in its tail.", "The rest of the states lies in shells that aren't named, such as most elements' outer s, or in no orbital, as between the atoms. Most metals' empty p shells aren't projected on, so their neighbours' counts and shares take in part of that weight.", "The remaining notes are on the crystal's structure and ground state.", "r²SCAN can give a metal moments that are too large, or that the real one lacks, and can choose the wrong order."], "caution": "The crystal's structure or ground state is in some doubt; see the notes after the results.", "values": {"filled_shells": {"Ti 3d": {"electrons_per_atom": 3.0, "centre_eV": -1.83, "lower_mark_eV": -3.6, "upper_mark_eV": -0.3}, "V 3d": {"electrons_per_atom": 3.9, "centre_eV": -1.95, "lower_mark_eV": -3.5, "upper_mark_eV": -0.7}, "Mn 3d": {"electrons_per_atom": 5.9, "centre_eV": -2.11, "lower_mark_eV": -3.4, "upper_mark_eV": -0.7}}, "states_at_the_fermi_level_per_eV_per_atom": 0.79, "mean_states_per_eV_per_atom_in_ranges_from_the_fermi_level": {"−1.5 to 0 eV": 1.12, "−0.3 to 0 eV": 0.79, "0 to 0.3 eV": 0.57, "0 to 1.5 eV": 0.79}, "shares_at_the_fermi_level_percent": {"Mn 3d": 46, "Ti 3d": 27, "V 3d": 14, "the rest": 12}, "states_at_the_fermi_level_per_eV_per_atom_of_its_element": {"Ti 3d": 0.85, "V 3d": 0.46, "Mn 3d": 0.73}}, "structure": {"cell": {"a": 4.218, "c": 2.984}, "sites": [["Ti", "1a", 0, 0, 0], ["V", "1c", 0.5, 0.5, 0], ["Mn", "2e", 0, 0.5, 0.5]], "relaxed_in": "r²SCAN", "starting_structure": "a calculated one from the Open Quantum Materials Database"}, "ground_state": {"method": "r²SCAN", "program": "our DFT code", "energy_above_hull_meV_per_atom": 23, "magnetic_order": "ferrimagnetic"}, "notes_on_the_results": {"notes": ["Within 1.5 eV of the Fermi level the density of states, per eV and atom and averaged over about 0.1 eV, is highest (1.59) at the upper end of that range. Within 1.5 eV of the Fermi level it is lowest (0.41) at +0.30 eV.", "The remaining notes are on the crystal's structure and ground state.", "Another structure of this formula, one from OQMD in space group P4/mmm too but with its atoms arranged differently, lies 17 meV per atom below the crystal."]}, "run_times": {"this_property": ["Our DFT code, r²SCAN single point with density of states (4 atoms, 972 k-points, 5,632-point k-mesh for the density of states, spin-polarised): 41 s on 4 vCPUs (AMD EPYC)."]}}